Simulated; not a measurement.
{"formula": "Mn3CrO6", "space_group": "R-3", "property": "band gap and magnetic moments under pressure", "method": {"name": "r²SCAN+U (U = 1.7 eV on Mn and 1 eV on Cr), from cells of slightly less and more volume with the shape and atoms relaxed, at 0 K", "program": "dft", "known_error": "In our tests of r²SCAN on nine mostly stiff crystals without moments, the gap's dE/d ln V was on average 1.0 eV from the measured one and its dE/dP 7 meV per GPa, though a soft crystal's error per GPa can be many times that, and those tests say nothing of a magnet's slopes."}, "notes": ["The remaining notes are on the crystal's structure and ground state.", "In our tests on oxides, the gap in r²SCAN with a U missed measured ones by 0.5 eV on average, and was about as often too wide as too narrow.", "r²SCAN+U can choose the wrong magnetic order, or give one to a crystal that really has none."], "caution": "The crystal's structure or ground state is in some doubt; see the notes after the results.", "values": {"gap_slope_with_pressure_meV_per_GPa": 14.8, "gap_slope_with_log_volume_eV": -2.9, "least_direct_gap_slope_with_log_volume_eV": -2.81, "log_moment_slope_with_log_volume": 0.27, "hydrostatic_bulk_modulus_GPa": 196}, "structure": {"cell": {"a": 8.611, "c": 9.589}, "sites": [["Mn", "18f", 0.0376, 0.2796, 0.2011], ["Cr", "3a", 0, 0, 0], ["Cr", "3b", 0, 0, 0.5], ["O", "18f", 0.0028, 0.1983, 0.3929], ["O", "18f", 0.0035, 0.1804, 0.873]], "relaxed_in": "r²SCAN+U (U = 1.7 eV on Mn and 1 eV on Cr)", "starting_structure": "a calculated one from the Open Quantum Materials Database"}, "ground_state": {"method": "r²SCAN+U", "program": "dft", "energy_above_hull_meV_per_atom": 67, "band_gap_eV": 0.69, "magnetic_order": "ferromagnetic"}, "notes_on_the_results": {"notes": ["With 2% less and more volume (steps of 0.02 in ln V), and the shape and atoms relaxed, in the same magnetic order, the pressure changes by +4.12 and −3.73 GPa, which is a bulk modulus of 196 GPa. Each 1% of volume changes a by 0.32% and c by 0.36%.", "The r²SCAN+U gap changes by +60 meV when squeezed and by −56 meV when stretched, so dE/d ln V is −2.90 eV and dE/dP is 14.8 meV per GPa.", "The least direct gap changes by +58 meV when squeezed and by −55 meV when stretched, so its dE/d ln V is −2.81 eV and its dE/dP is 14.3 meV per GPa.", "The integral of the spin density's size, which is 1.56 μB per atom, changes by −0.51% when squeezed and by +0.56% when stretched, so d ln m/d ln V is 0.27. The net moment doesn't change.", "The remaining notes are on the crystal's structure and ground state.", "The crystal lies 67 meV per atom above another structure of this formula, one from our own calculations in space group Ia-3."]}, "run_times": {"this_property": ["r²SCAN+U relaxation in a fixed cell, 5 runs (20 atoms, 196 k-points, spin-polarised): from 18 s (1 step) to 39 s (4 steps) on 16 vCPUs (AMD EPYC), summing to 2.2 min.", "r²SCAN+U single point with band energies, 3 runs (20 atoms, 196 k-points, bands at 38 k-points, spin-polarised): 19 to 21 s each on 16 vCPUs (AMD EPYC), summing to 59 s.", "Together these used 51 vCPU-minutes."]}}